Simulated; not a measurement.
{"formula": "K3RhV2O8", "space_group": "P-3m1", "property": "orbital make-up of the electronic states", "method": {"name": "r²SCAN, with Löwdin's projections of the states", "program": "our DFT code", "known_error": "In our tests on 61 crystals, our DFT code and VASP agreed within 0.05 eV on a centre and 1 point on a share nine times in ten, but another choice of orbitals often changes a share by 10 to 60% of itself, and typically moves a centre by 0.1 eV, or by 0.3 for an early metal's d and 0.7 for a metal's p."}, "notes": ["Our DFT code projects the states on free atoms' orbitals, made orthogonal by Löwdin's method, and our own script averages over energy, so counts and shares are approximate.", "A shell's centre is the mean energy of the middle 80% of its filled states, over all its element's atoms, and its marks are the means around their 10% and 90% points. Its count includes its share of the bonds, so a formally empty shell has one too.", "What a shell has below the lowest energy that is counted, as in the 2s bands of N, O and F, is left out, so its count can be short.", "Energies are from the valence-band top, and states are counted down to −12 eV, or −17 for K 3p. A shell may have gaps between its marks, so its centre is a mean and needn't be a level. Weight in a distant band can pull a mark far out, and the centre too.", "The shares of the highest filled and the lowest empty state are means over any states that are degenerate with them. Those within 0.3 eV can differ, since a flatter band nearby can outweigh that state.", "The rest of the states lies in shells that aren't named, such as most elements' outer s, or in no orbital, as between the atoms. Most metals' empty p shells aren't projected on, so their neighbours' counts and shares take in part of that weight.", "The remaining notes are on the crystal's structure and ground state.", "In our tests on compounds of Rh, Ir, Pd, Pt or Au with oxygen or a halogen, the gap in r²SCAN was typically 30 to 50% narrower than HSE06's, which may itself be too wide."], "values": {"filled_shells": {"K 3p": {"electrons_per_atom": 6.0, "centre_eV": -12.47, "lower_mark_eV": -12.6, "upper_mark_eV": -12.4}, "Rh 4d": {"electrons_per_atom": 7.1, "centre_eV": -2.57, "lower_mark_eV": -6.0, "upper_mark_eV": -0.2}, "V 3d": {"electrons_per_atom": 3.0, "centre_eV": -4.13, "lower_mark_eV": -5.7, "upper_mark_eV": -2.4}, "O 2p": {"electrons_per_atom": 4.9, "centre_eV": -3.29, "lower_mark_eV": -5.4, "upper_mark_eV": -1.3}}, "shares_within_0.3_eV_of_the_valence_band_top_percent": {"Rh 4d": 54, "O 2p": 41, "V 3d": 3, "the rest": 2}, "shares_within_0.3_eV_of_the_conduction_band_bottom_percent": {"Rh 4d": 40, "V 3d": 31, "O 2p": 18, "the rest": 11}, "shares_of_the_highest_filled_state_percent": {"Rh 4d": 55, "O 2p": 42, "V 3d": 1, "the rest": 2}, "shares_of_the_lowest_empty_state_percent": {"Rh 4d": 37, "V 3d": 37, "O 2p": 15, "the rest": 10}}, "structure": {"cell": {"a": 5.636, "c": 7.358}, "sites": [["K", "1a", 0, 0, 0], ["K", "2d", "1/3", "2/3", 0.3159], ["Rh", "1b", 0, 0, 0.5], ["V", "2d", "1/3", "2/3", 0.7429], ["O", "2d", "1/3", "2/3", 0.9668], ["O", "6i", 0.1662, 0.8338, 0.6632]], "relaxed_in": "r²SCAN", "starting_structure": "a calculated one from the Alexandria database"}, "ground_state": {"method": "r²SCAN", "program": "our DFT code", "energy_above_hull_meV_per_atom": 8, "magnetic_order": "none"}, "notes_on_the_results": {"notes": ["The highest energy at which K 3p holds most of the states is −12.32 eV, and the next band begins 6.25 eV above that."]}, "run_times": {"this_property": ["Our DFT code, r²SCAN single point with density of states (14 atoms, 100 k-points, 1,152-point k-mesh for the density of states): 17 s on 16 vCPUs (Intel Xeon)."]}}